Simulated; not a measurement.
{"formula": "CsCaMnCl5", "space_group": "C2/c", "property": "magnetocrystalline anisotropy and orbital moments", "method": {"name": "r²SCAN with spin–orbit coupling, in the projected form, by second variation", "program": "dft", "known_error": "On insulators with first-row d³ or high-spin d⁵ ions in our tests, it missed the measured anisotropy by up to 0.35 meV per magnetic atom. On eight of those in the DFT code, second variation missed by up to 0.13 meV, which was half of that crystal's measured value, and gave the wrong sign for one with a tiny anisotropy. r²SCAN has no unique form for spins that can tilt. On 60 random magnets with small cells, in the DFT code but with older PAW data and coarser k-meshes, the spin–orbit part in its multicollinear form, which we trust less, differed from the projected form's by a median of 21%, and had the other sign for 6. In the projected form, second variation came within 10% of self-consistent runs for 56 of the 58 of those that had both."}, "notes": ["These values belong to the calculated collinear order, which may well not be the real one, and another order would have others.", "The anisotropy is for 0 K, and includes the dipolar energy. We haven't tested the orbital moments against measurements.", "An element's sites are numbered as they come in the structure.", "The remaining notes are on the crystal's structure and ground state.", "In our tests on five chlorides and bromides, the gap in r²SCAN with a U was up to 1.5 eV too narrow.", "r²SCAN+U+rVV10 can choose the wrong magnetic order, or give one to a crystal that really has none."], "caution": "Some of these results are doubtful; see the notes after them.", "values": {"anisotropy_constant_MJ_per_m3": 0.01, "anisotropy_energy_meV_per_magnetic_atom": 0.016, "easy_axis": "[1 0 0.28]", "hard_axis": "[0.09 0 1]", "direction_is_clear_of_the_known_error": false, "spin_magnetisation_T": 0.23, "orbital_moments_μB": {"spins along [1 0 0.28]": {"Mn": 0.005}, "spins along b": {"Mn": 0.004}}}, "structure": {"cell": {"a": 9.048, "b": 12.349, "c": 9.78, "beta": 112.01}, "sites": [["Cs", "4e", 0, 0.3455, 0.25], ["Ca", "4a", 0, 0, 0], ["Mn", "4e", 0, 0.6874, 0.25], ["Cl", "4e", 0, 0.0755, 0.25], ["Cl", "8f", 0.1054, 0.2051, 0.6069], ["Cl", "8f", 0.1889, 0.4227, 0.9349]], "relaxed_in": "r²SCAN+U+rVV10 (U = 1.7 eV on Mn)", "starting_structure": "a calculated one from the Alexandria database"}, "ground_state": {"method": "r²SCAN+U+rVV10", "program": "dft", "energy_above_hull_meV_per_atom": 73, "magnetic_order": "ferromagnetic", "kind_of_order_is_decided_in_this_method": false}, "notes_on_the_results": {"notes": ["Spin–orbit coupling is added to the collinear state by second variation. In r²SCAN the spin moments within atomic spheres are Mn 4.31, Cl2 0.04, Cl3 0.04 μB. This calculation leaves out the U, so its moments and gap differ from the ground state's. Without spin–orbit coupling, and on a rough k-mesh, the gap is about 4.0 eV.", "The easiest direction comes out as [1 0 0.28]. Spins along b cost 0.0164 meV per magnetic atom more, and along [0.09 0 1], the hardest, 0.0238. The barrier between the first two is K = 0.0104 MJ/m³. K is less than semilocal functionals usually miss by in an insulator, so which direction is easier isn't settled.", "In meV per magnetic atom, the energy along b less that along [1 0 0.28] is made of +0.0137 from spin–orbit coupling in second variation and +0.0027 from the dipolar fields between the atoms (without a sample's shape). Half the change in each element's spin–orbit energy is Cs +0.0017, Ca +0.0000, Mn +0.0063, Cl +0.0055. That splits what two elements cause together equally between them, and would add up to the first part if second order were exact.", "Orbital moments are means over a site's atoms, projected on orthogonalised (Löwdin) atomic orbitals, in second variation, and positive where parallel to the atom's spin.", "The anisotropy field 2|K|/M would be 0.113 T and the hardness 0.50, but no field, magnetic hardness or energy product is given as a value, since K's sign isn't settled.", "The dipolar part is summed over the spin density of the run without spin–orbit coupling. It leaves out each atom's field on itself, taking an atom to be all the points that lie nearest to it. With touching spheres as the atoms, it would be +0.0040 meV per magnetic atom, in place of +0.0027.", "In its projected form, r²SCAN sees the spin density only along the direction that is being tested, so a tilt of the spins away from that direction has no exchange field.", "The finest k-mesh has 216 points, with a smearing of 0.05 eV. The directions are compared by their free energies at that smearing. The PAW data and the cutoff, of 528 eV, are the defaults of the DFT code.", "The remaining notes are on the crystal's structure and ground state.", "The magnetic order is undecided, since the lowest states are too close to rank with confidence.", "The gap depends on the order: in r²SCAN+U+rVV10 and on the same k-points, another state, with opposed spins and no net moment, has a gap that is 0.26 eV wider."]}, "run_times": {"this_property": ["r²SCAN single point (16 atoms, 3×3×3 k-mesh, spin-polarised): 35 s on 4 vCPUs (Intel Xeon).", "NumPy and SciPy, dipolar sum over the spin density: 31 s on 4 vCPUs (Intel Xeon).", "r²SCAN single point with force-theorem magnetic anisotropy, continued from the converged state (16 atoms, 3×3×3 k-mesh, 6×6×6 k-mesh for the non-self-consistent bands, spin-polarised): 7.0 min on 4 vCPUs (Intel Xeon).", "Together these used 32 vCPU-minutes."]}}